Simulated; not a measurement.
{"material": "amorphous Hf₀.₆Ca₀.₄O₁.₃₇N₀.₁₅ on 4H-SiC", "family": "amorphous insulators on GaN and silicon carbide", "design": {"channel": "4H-SiC", "host": "Hf", "guest": "Ca", "share": 0.4, "nitrogen": 0.1}, "what": "one periodic stack of amorphous Hf₀.₆Ca₀.₄O₁.₃₇N₀.₁₅ and 4H-SiC(0001), with two interfaces", "formula": "Ca16Hf24C120H24N8O64Si120", "method": "Quenched from the melt with the learned potential PET-MAD, and partly relaxed in r²SCAN with the channel's inner planes held. The barriers use this stack's line-up, HSE06 edges for the channel, and dielectric-dependent PBE0 edges for the vibrating glass. The channel is two mirrored halves, whose backs are capped with hydrogen and face each other across a gap.", "check_against_measurements": {"summary": "Barriers for holes were compared with 18 photoemission values from three groups, mostly of simple oxides on GaN. A change of insulator within one group's values was 0.63 eV off, against 1.03 eV for predicting no change, but among the metal oxides alone it was hardly better than predicting no change. Barriers for electrons failed the same check (1.6 eV off, no better than no change), and oxynitrides, the interface's own dipole and the other properties are unchecked.", "properties": {"barrier for holes": {"bar": "missed, with an error in a change of 0.63 eV, where 0.5 was allowed and predicting no change gives 1.03", "least_change_taken_as_resolved": "0.65 eV"}}, "failed": {"barrier for electrons": "an error in a change of 1.63 eV, against a bar of 0.50 and 1.60 for predicting no change"}}, "known_limit": "Against 12 measured cases on GaN and SiC, ten of this method's conduction edges were within about 0.8 eV, as often high as low. MgO's was about 3 eV too low, and that of an oxide of Al and Ti 1.5 eV too high. So a change in the barrier for electrons between insulators was no better than predicting none.", "caveats": ["By our own rule, a cell is partly crystallised if its cations' strongest Bragg peak is over half a perfect crystal's. Glassy ones have 0.15 to 0.4 of it, and some lie between.", "The hybrid's gaps of these glasses can miss those of real films by about 2 eV either way. Silica's is 9.9 eV against a measured 8.9 (Afanas'ev and Stesmans, 2000), and MgO's barriers on GaN are 2.3 eV for holes and 0.1 for electrons, against a measured 1.2 and 2.8 (Supardan and colleagues, 2019)."], "against_photoemission": "This very pair wasn't compared. In the check's HfO₂ on 4H-SiC, the insulator's conduction edge over the channel's valence edge is 0.23 eV above one group's measured value, and the barrier for holes is 0.57 eV above one group's measured value. Nitrogen moves the valence edge, and this design may miss by another amount.", "quench_ps": 13.8, "partly_crystallised": false, "strongest_bragg_peak_of_the_cations": 0.251, "barriers_ev": {"electrons": 0.386, "holes": 1.712}, "r2scan_gap_at_one_k_point_ev": 2.821, "largest_force_left_ev_angstrom": 0.089, "structure_from_learned_potential": {"lattice_angstrom": [[9.228, 5.328, 0.0], [-9.228, 5.328, 0.0], [0.0, 0.0, 46.81]], "sites_fractional": [["Si", 0.9976, 0.498, 0.5862], ["Si", 0.1696, 0.8353, 0.5859], ["Si", 0.0026, 0.002, 0.5852], ["Si", 0.1676, 0.3365, 0.5846], ["Si", 0.3332, 0.6722, 0.5853], ["Si", 0.3324, 0.166, 0.5842], ["Si", 0.5012, 0.4987, 0.584], ["Si", 0.6696, 0.8316, 0.5857], ["Si", 0.4998, 0.005, 0.5851], ["Si", 0.6671, 0.3365, 0.5866], ["Si", 0.8357, 0.6687, 0.586], ["Si", 0.8315, 0.1601, 0.5894], ["C", 0.1648, 0.6667, 0.5722], ["C", 0.3328, 0.0006, 0.5712], ["C", 0.1672, 0.1685, 0.5716], ["C", 0.335, 0.504, 0.5721], ["C", 0.5033, 0.8372, 0.5728], ["C", 0.4997, 0.3314, 0.5717], ["C", 0.6682, 0.6663, 0.5717], ["C", 0.8345, 0.9992, 0.5725], ["C", 0.6698, 0.1697, 0.5737], ["C", 0.8331, 0.5013, 0.5723], ["C", 0.0022, 0.8349, 0.5729], ["C", 0.9969, 0.3299, 0.5732], ["Si", 0.166, 0.6666, 0.5318], ["Si", 0.3332, 0.9999, 0.5313], ["Si", 0.1664, 0.1668, 0.5314], ["Si", 0.3334, 0.5009, 0.5316], ["Si", 0.5008, 0.8342, 0.532], ["Si", 0.5002, 0.3327, 0.5314], ["Si", 0.6672, 0.6668, 0.5315], ["Si", 0.8335, 0.0003, 0.532], ["Si", 0.668, 0.1676, 0.5325], ["Si", 0.8331, 0.5001, 0.532], ["Si", 0.0002, 0.8333, 0.532], ["Si", 0.9985, 0.3321, 0.5324], ["C", 0.1667, 0.5, 0.5183], ["C", 0.3333, 0.8333, 0.5183], ["C", 0.1667, 1.0, 0.5183], ["C", 0.3333, 0.3333, 0.5183], ["C", 0.5, 0.6667, 0.5183], ["C", 0.5, 0.1667, 0.5183], ["C", 0.6667, 0.5, 0.5183], ["C", 0.8333, 0.8333, 0.5183], ["C", 0.6667, 1.0, 0.5183], ["C", 0.8333, 0.3333, 0.5183], ["C", 0.0, 0.6667, 0.5183], ["C", 0.0, 0.1667, 0.5183], ["Si", 0.1667, 0.5, 0.4779], ["Si", 0.3333, 0.8333, 0.4779], ["Si", 0.1667, 1.0, 0.4779], ["Si", 0.3333, 0.3333, 0.4779], ["Si", 0.5, 0.6667, 0.4779], ["Si", 0.5, 0.1667, 0.4779], ["Si", 0.6667, 0.5, 0.4779], ["Si", 0.8333, 0.8333, 0.4779], ["Si", 0.6667, 1.0, 0.4779], ["Si", 0.8333, 0.3333, 0.4779], ["Si", 0.0, 0.6667, 0.4779], ["Si", 0.0, 0.1667, 0.4779], ["C", 0.1667, 0.6667, 0.4644], ["C", 0.3333, 0.0, 0.4644], ["C", 0.1667, 0.1667, 0.4644], ["C", 0.3333, 0.5, 0.4644], ["C", 0.5, 0.8333, 0.4644], ["C", 0.5, 0.3333, 0.4644], ["C", 0.6667, 0.6667, 0.4644], ["C", 0.8333, 0.0, 0.4644], ["C", 0.6667, 0.1667, 0.4644], ["C", 0.8333, 0.5, 0.4644], ["C", 0.0, 0.8333, 0.4644], ["C", 0.0, 0.3333, 0.4644], ["Si", 0.1667, 0.6667, 0.4241], ["Si", 0.3333, 0.0, 0.4241], ["Si", 0.1667, 0.1667, 0.4241], ["Si", 0.3333, 0.5, 0.4241], ["Si", 0.5, 0.8333, 0.4241], ["Si", 0.5, 0.3333, 0.4241], ["Si", 0.6667, 0.6667, 0.4241], ["Si", 0.8333, 0.0, 0.4241], ["Si", 0.6667, 0.1667, 0.4241], ["Si", 0.8333, 0.5, 0.4241], ["Si", 0.0, 0.8333, 0.4241], ["Si", 0.0, 0.3333, 0.4241], ["C", 1.0, 0.5, 0.4107], ["C", 0.1667, 0.8333, 0.4107], ["C", 0.0, 0.0, 0.4107], ["C", 0.1667, 0.3333, 0.4107], ["C", 0.3333, 0.6667, 0.4107], ["C", 0.3333, 0.1667, 0.4107], ["C", 0.5, 0.5, 0.4107], ["C", 0.6667, 0.8333, 0.4107], ["C", 0.5, 1.0, 0.4107], ["C", 0.6667, 0.3333, 0.4107], ["C", 0.8333, 0.6667, 0.4107], ["C", 0.8333, 0.1667, 0.4107], ["Si", 1.0, 0.5, 0.3703], ["Si", 0.1667, 0.8333, 0.3703], ["Si", 0.0, 0.0, 0.3703], ["Si", 0.1667, 0.3333, 0.3703], ["Si", 0.3333, 0.6667, 0.3703], ["Si", 0.3333, 0.1667, 0.3703], ["Si", 0.5, 0.5, 0.3703], ["Si", 0.6667, 0.8333, 0.3703], ["Si", 0.5, 1.0, 0.3703], ["Si", 0.6667, 0.3333, 0.3703], ["Si", 0.8333, 0.6667, 0.3703], ["Si", 0.8333, 0.1667, 0.3703], ["C", 0.1667, 0.6667, 0.3568], ["C", 0.3333, 0.0, 0.3568], ["C", 0.1667, 0.1667, 0.3568], ["C", 0.3333, 0.5, 0.3568], ["C", 0.5, 0.8333, 0.3568], ["C", 0.5, 0.3333, 0.3568], ["C", 0.6667, 0.6667, 0.3568], ["C", 0.8333, 0.0, 0.3568], ["C", 0.6667, 0.1667, 0.3568], ["C", 0.8333, 0.5, 0.3568], ["C", 0.0, 0.8333, 0.3568], ["C", 0.0, 0.3333, 0.3568], ["H", 0.1667, 0.6667, 0.3339], ["H", 0.3333, 0.0, 0.3339], ["H", 0.1667, 0.1667, 0.3339], ["H", 0.3333, 0.5, 0.3339], ["H", 0.5, 0.8333, 0.3339], ["H", 0.5, 0.3333, 0.3339], ["H", 0.6667, 0.6667, 0.3339], ["H", 0.8333, 0.0, 0.3339], ["H", 0.6667, 0.1667, 0.3339], ["H", 0.8333, 0.5, 0.3339], ["H", 0.0, 0.8333, 0.3339], ["H", 0.0, 0.3333, 0.3339], ["Si", 0.0006, 0.502, 0.0002], ["Si", 0.1653, 0.8382, 0.9999], ["Si", 0.9967, 0.0023, 0.9984], ["Si", 0.1659, 0.3353, 0.0012], ["Si", 0.3305, 0.6675, 0.0008], ["Si", 0.3354, 0.176, 0.0013], ["Si", 0.4994, 0.5059, 0.9994], ["Si", 0.6612, 0.8367, 0.9981], ["Si", 0.496, 0.0042, 0.0005], ["Si", 0.667, 0.3378, 0.001], ["Si", 0.8356, 0.6674, 0.9979], ["Si", 0.8278, 0.1677, 0.9996], ["C", 0.1655, 0.67, 0.0132], ["C", 0.332, 0.0049, 0.0137], ["C", 0.1643, 0.1676, 0.0134], ["C", 0.3326, 0.5028, 0.0141], ["C", 0.497, 0.8366, 0.013], ["C", 0.5023, 0.3406, 0.0139], ["C", 0.6689, 0.6721, 0.0115], ["C", 0.8292, 0.0013, 0.0124], ["C", 0.6633, 0.1691, 0.0135], ["C", 0.8339, 0.5028, 0.0133], ["C", 0.9973, 0.8351, 0.0125], ["C", 0.9971, 0.3335, 0.0132], ["Si", 0.1664, 0.6672, 0.0537], ["Si", 0.3331, 0.0007, 0.054], ["Si", 0.1659, 0.1663, 0.0538], ["Si", 0.3334, 0.5005, 0.054], ["Si", 0.4998, 0.834, 0.0537], ["Si", 0.5006, 0.3348, 0.054], ["Si", 0.6677, 0.6681, 0.0529], ["Si", 0.8325, 0.9998, 0.0532], ["Si", 0.666, 0.1669, 0.0539], ["Si", 0.8335, 0.5009, 0.0537], ["Si", 0.999, 0.8335, 0.0532], ["Si", 0.9992, 0.3331, 0.0537], ["C", 0.1667, 0.5, 0.0671], ["C", 0.3333, 0.8333, 0.0671], ["C", 0.1667, 1.0, 0.0671], ["C", 0.3333, 0.3333, 0.0671], ["C", 0.5, 0.6667, 0.0671], ["C", 0.5, 0.1667, 0.0671], ["C", 0.6667, 0.5, 0.0671], ["C", 0.8333, 0.8333, 0.0671], ["C", 0.6667, 1.0, 0.0671], ["C", 0.8333, 0.3333, 0.0671], ["C", 0.0, 0.6667, 0.0671], ["C", 0.0, 0.1667, 0.0671], ["Si", 0.1667, 0.5, 0.1076], ["Si", 0.3333, 0.8333, 0.1076], ["Si", 0.1667, 1.0, 0.1076], ["Si", 0.3333, 0.3333, 0.1076], ["Si", 0.5, 0.6667, 0.1076], ["Si", 0.5, 0.1667, 0.1076], ["Si", 0.6667, 0.5, 0.1076], ["Si", 0.8333, 0.8333, 0.1076], ["Si", 0.6667, 1.0, 0.1076], ["Si", 0.8333, 0.3333, 0.1076], ["Si", 0.0, 0.6667, 0.1076], ["Si", 0.0, 0.1667, 0.1076], ["C", 0.1667, 0.6667, 0.1211], ["C", 0.3333, 0.0, 0.1211], ["C", 0.1667, 0.1667, 0.1211], ["C", 0.3333, 0.5, 0.1211], ["C", 0.5, 0.8333, 0.1211], ["C", 0.5, 0.3333, 0.1211], ["C", 0.6667, 0.6667, 0.1211], ["C", 0.8333, 0.0, 0.1211], ["C", 0.6667, 0.1667, 0.1211], ["C", 0.8333, 0.5, 0.1211], ["C", 0.0, 0.8333, 0.1211], ["C", 0.0, 0.3333, 0.1211], ["Si", 0.1667, 0.6667, 0.1614], ["Si", 0.3333, 0.0, 0.1614], ["Si", 0.1667, 0.1667, 0.1614], ["Si", 0.3333, 0.5, 0.1614], ["Si", 0.5, 0.8333, 0.1614], ["Si", 0.5, 0.3333, 0.1614], ["Si", 0.6667, 0.6667, 0.1614], ["Si", 0.8333, 0.0, 0.1614], ["Si", 0.6667, 0.1667, 0.1614], ["Si", 0.8333, 0.5, 0.1614], ["Si", 0.0, 0.8333, 0.1614], ["Si", 0.0, 0.3333, 0.1614], ["C", 1.0, 0.5, 0.1747], ["C", 0.1667, 0.8333, 0.1747], ["C", 0.0, 0.0, 0.1747], ["C", 0.1667, 0.3333, 0.1747], ["C", 0.3333, 0.6667, 0.1747], ["C", 0.3333, 0.1667, 0.1747], ["C", 0.5, 0.5, 0.1747], ["C", 0.6667, 0.8333, 0.1747], ["C", 0.5, 1.0, 0.1747], ["C", 0.6667, 0.3333, 0.1747], ["C", 0.8333, 0.6667, 0.1747], ["C", 0.8333, 0.1667, 0.1747], ["Si", 1.0, 0.5, 0.2152], ["Si", 0.1667, 0.8333, 0.2152], ["Si", 0.0, 0.0, 0.2152], ["Si", 0.1667, 0.3333, 0.2152], ["Si", 0.3333, 0.6667, 0.2152], ["Si", 0.3333, 0.1667, 0.2152], ["Si", 0.5, 0.5, 0.2152], ["Si", 0.6667, 0.8333, 0.2152], ["Si", 0.5, 1.0, 0.2152], ["Si", 0.6667, 0.3333, 0.2152], ["Si", 0.8333, 0.6667, 0.2152], ["Si", 0.8333, 0.1667, 0.2152], ["C", 0.1667, 0.6667, 0.2286], ["C", 0.3333, 0.0, 0.2286], ["C", 0.1667, 0.1667, 0.2286], ["C", 0.3333, 0.5, 0.2286], ["C", 0.5, 0.8333, 0.2286], ["C", 0.5, 0.3333, 0.2286], ["C", 0.6667, 0.6667, 0.2286], ["C", 0.8333, 0.0, 0.2286], ["C", 0.6667, 0.1667, 0.2286], ["C", 0.8333, 0.5, 0.2286], ["C", 0.0, 0.8333, 0.2286], ["C", 0.0, 0.3333, 0.2286], ["H", 0.1667, 0.6667, 0.2515], ["H", 0.3333, 0.0, 0.2515], ["H", 0.1667, 0.1667, 0.2515], ["H", 0.3333, 0.5, 0.2515], ["H", 0.5, 0.8333, 0.2515], ["H", 0.5, 0.3333, 0.2515], ["H", 0.6667, 0.6667, 0.2515], ["H", 0.8333, 0.0, 0.2515], ["H", 0.6667, 0.1667, 0.2515], ["H", 0.8333, 0.5, 0.2515], ["H", 0.0, 0.8333, 0.2515], ["H", 0.0, 0.3333, 0.2515], ["Hf", 0.3181, 0.4858, 0.9385], ["Hf", 0.3256, 0.1446, 0.7598], ["O", 0.6673, 0.3528, 0.6219], ["O", 0.6794, 0.8263, 0.6209], ["Hf", 0.4683, 0.8264, 0.9359], ["O", 0.5077, 0.4905, 0.6187], ["O", 0.8022, 0.5664, 0.8303], ["O", 0.0031, 0.5062, 0.9653], ["Hf", 0.6637, 0.1715, 0.9348], ["Hf", 0.3339, 0.0052, 0.6484], ["Hf", 0.0041, 0.0258, 0.8698], ["O", 0.6337, 0.6405, 0.7336], ["Hf", 0.1241, 0.7945, 0.7657], ["Ca", 0.2094, 0.5321, 0.758], ["Ca", 0.4572, 0.3694, 0.7065], ["O", 0.9876, 0.0043, 0.9638], ["N", 0.0011, 0.8746, 0.7855], ["O", 0.2644, 0.7567, 0.8606], ["Hf", 0.6772, 0.5243, 0.6459], ["O", 0.7156, 0.7263, 0.8583], ["O", 0.3034, 0.9766, 0.7842], ["O", 0.6412, 0.8377, 0.9627], ["O", 0.6191, 0.9956, 0.9124], ["O", 0.3515, 0.0369, 0.8611], ["Ca", 0.6912, 0.4745, 0.7827], ["O", 0.7239, 0.5382, 0.9104], ["O", 0.0548, 0.644, 0.9017], ["O", 0.2477, 0.2116, 0.7917], ["O", 0.9071, 0.9961, 0.8315], ["O", 0.4903, 0.0086, 0.9643], ["O", 0.671, 0.3403, 0.9649], ["O", 0.3846, 0.3739, 0.9119], ["Hf", 0.6919, 0.5417, 0.8656], ["O", 0.1586, 0.6856, 0.7315], ["O", 0.4981, 0.3804, 0.8556], ["O", 0.0319, 0.3, 0.7446], ["O", 0.4857, 0.0137, 0.62], ["N", 0.4922, 0.5053, 0.9631], ["O", 0.3254, 0.8784, 0.9156], ["Ca", 0.9301, 0.5666, 0.7118], ["O", 0.4687, 0.0027, 0.6789], ["Hf", 0.51, 0.6813, 0.7074], ["Ca", 0.1419, 0.6503, 0.6505], ["Ca", 0.3256, 0.3899, 0.8258], ["N", 0.016, 0.0964, 0.6786], ["O", 0.5582, 0.5697, 0.6745], ["O", 0.156, 0.67, 0.7925], ["Hf", 0.8423, 0.984, 0.6482], ["O", 0.1758, 0.8529, 0.6775], ["O", 0.991, 0.4927, 0.6207], ["Hf", 0.294, 0.0237, 0.9396], ["Hf", 0.5497, 0.3939, 0.9368], ["O", 0.226, 0.504, 0.8484], ["N", 0.8224, 0.1329, 0.6263], ["Ca", 0.9919, 0.1907, 0.9355], ["O", 0.9547, 0.821, 0.7173], ["O", 0.7991, 0.9519, 0.7552], ["O", 0.2666, 0.3545, 0.6741], ["Ca", 0.0041, 0.1195, 0.7765], ["Hf", 0.1185, 0.3221, 0.7056], ["Ca", 0.3672, 0.5352, 0.6457], ["Hf", 0.1795, 0.8581, 0.8835], ["O", 0.827, 0.3419, 0.9168], ["O", 0.7018, 0.6948, 0.7912], ["O", 0.0304, 0.856, 0.8551], ["O", 0.891, 0.0128, 0.9025], ["O", 0.325, 0.4928, 0.7209], ["O", 0.8327, 0.6702, 0.6214], ["Hf", 0.205, 0.57, 0.8868], ["O", 0.2573, 0.9651, 0.7313], ["N", 0.4921, 0.1924, 0.9168], ["O", 0.1729, 0.8544, 0.9653], ["O", 0.7553, 0.4608, 0.6774], ["O", 0.2993, 0.1361, 0.6739], ["O", 0.1805, 0.3405, 0.6197], ["Hf", 0.8564, 0.7875, 0.8208], ["O", 0.809, 0.166, 0.9647], ["N", 0.3947, 0.6592, 0.9084], ["O", 0.012, 0.0122, 0.6211], ["Ca", 0.5674, 0.8029, 0.7797], ["O", 0.8884, 0.6134, 0.7572], ["Hf", 0.1786, 0.193, 0.6467], ["O", 0.6894, 0.8881, 0.6807], ["Ca", 0.2092, 0.0232, 0.8212], ["O", 0.4908, 0.8533, 0.8218], ["N", 0.4934, 0.8346, 0.7317], ["O", 0.1351, 0.401, 0.9118], ["Ca", 0.5086, 0.9424, 0.8661], ["O", 0.3324, 0.6856, 0.62], ["Ca", 0.8356, 0.3271, 0.6514], ["Hf", 0.3368, 0.8427, 0.7086], ["O", 0.3199, 0.1559, 0.6199], ["O", 0.3504, 0.1921, 0.9664], ["Ca", 0.7192, 0.0247, 0.7188], ["O", 0.5182, 0.3019, 0.7516], ["O", 0.0187, 0.4161, 0.6868], ["O", 0.1942, 0.1936, 0.8572], ["O", 0.2021, 0.1733, 0.7285], ["Ca", 0.8166, 0.8319, 0.9357], ["Hf", 0.2981, 0.6818, 0.8213], ["Hf", 0.9077, 0.5379, 0.933], ["O", 0.3324, 0.6632, 0.9653], ["Ca", 0.5237, 0.867, 0.6475], ["O", 0.3627, 0.5771, 0.7952], ["Hf", 0.1227, 0.995, 0.7013], ["Hf", 0.827, 0.7766, 0.7522], ["N", 0.1752, 0.0275, 0.9053], ["Hf", 0.3601, 0.2078, 0.8835], ["O", 0.1686, 0.3407, 0.9663], ["O", 0.184, 0.846, 0.621], ["O", 0.3543, 0.702, 0.6795], ["O", 0.8442, 0.6563, 0.9622]]}, "structure_after_r2scan": {"lattice_angstrom": [[9.228, 5.328, 0.0], [-9.228, 5.328, 0.0], [0.0, 0.0, 46.81]], "sites_fractional": [["Si", 0.9975, 0.4961, 0.5862], ["Si", 0.1691, 0.8328, 0.5855], ["Si", 0.0026, 0.0001, 0.585], ["Si", 0.1679, 0.3349, 0.5847], ["Si", 0.3333, 0.6699, 0.5853], ["Si", 0.3324, 0.1645, 0.5841], ["Si", 0.5018, 0.4975, 0.5839], ["Si", 0.6694, 0.8298, 0.5854], ["Si", 0.4996, 0.0032, 0.5849], ["Si", 0.667, 0.3347, 0.5864], ["Si", 0.8353, 0.6672, 0.5858], ["Si", 0.8314, 0.1584, 0.5893], ["C", 0.1648, 0.6647, 0.5722], ["C", 0.3327, 0.9992, 0.5711], ["C", 0.1672, 0.1672, 0.5717], ["C", 0.3352, 0.5022, 0.5722], ["C", 0.503, 0.8356, 0.5727], ["C", 0.4997, 0.3301, 0.5717], ["C", 0.6682, 0.665, 0.5716], ["C", 0.8347, 0.9977, 0.5724], ["C", 0.6697, 0.1682, 0.5736], ["C", 0.8333, 0.5, 0.5724], ["C", 0.0021, 0.8334, 0.5728], ["C", 0.9975, 0.3289, 0.5733], ["Si", 0.166, 0.6661, 0.5319], ["Si", 0.3331, 0.9997, 0.5313], ["Si", 0.1664, 0.1666, 0.5314], ["Si", 0.3335, 0.5006, 0.5317], ["Si", 0.5007, 0.8338, 0.532], ["Si", 0.5002, 0.3324, 0.5315], ["Si", 0.6672, 0.6665, 0.5315], ["Si", 0.8336, 0.0001, 0.532], ["Si", 0.668, 0.1674, 0.5325], ["Si", 0.8331, 0.4999, 0.532], ["Si", 0.0001, 0.833, 0.5319], ["Si", 0.9987, 0.3318, 0.5324], ["C", 0.1667, 0.5, 0.5183], ["C", 0.3333, 0.8333, 0.5183], ["C", 0.1667, 1.0, 0.5183], ["C", 0.3333, 0.3333, 0.5183], ["C", 0.5, 0.6667, 0.5183], ["C", 0.5, 0.1667, 0.5183], ["C", 0.6667, 0.5, 0.5183], ["C", 0.8333, 0.8333, 0.5183], ["C", 0.6667, 1.0, 0.5183], ["C", 0.8333, 0.3333, 0.5183], ["C", 0.0, 0.6667, 0.5183], ["C", 0.0, 0.1667, 0.5183], ["Si", 0.1667, 0.5, 0.4779], ["Si", 0.3333, 0.8333, 0.4779], ["Si", 0.1667, 1.0, 0.4779], ["Si", 0.3333, 0.3333, 0.4779], ["Si", 0.5, 0.6667, 0.4779], ["Si", 0.5, 0.1667, 0.4779], ["Si", 0.6667, 0.5, 0.4779], ["Si", 0.8333, 0.8333, 0.4779], ["Si", 0.6667, 1.0, 0.4779], ["Si", 0.8333, 0.3333, 0.4779], ["Si", 0.0, 0.6667, 0.4779], ["Si", 0.0, 0.1667, 0.4779], ["C", 0.1667, 0.6667, 0.4644], ["C", 0.3333, 0.0, 0.4644], ["C", 0.1667, 0.1667, 0.4644], ["C", 0.3333, 0.5, 0.4644], ["C", 0.5, 0.8333, 0.4644], ["C", 0.5, 0.3333, 0.4644], ["C", 0.6667, 0.6667, 0.4644], ["C", 0.8333, 0.0, 0.4644], ["C", 0.6667, 0.1667, 0.4644], ["C", 0.8333, 0.5, 0.4644], ["C", 0.0, 0.8333, 0.4644], ["C", 0.0, 0.3333, 0.4644], ["Si", 0.1667, 0.6667, 0.4241], ["Si", 0.3333, 0.0, 0.4241], ["Si", 0.1667, 0.1667, 0.4241], ["Si", 0.3333, 0.5, 0.4241], ["Si", 0.5, 0.8333, 0.4241], ["Si", 0.5, 0.3333, 0.4241], ["Si", 0.6667, 0.6667, 0.4241], ["Si", 0.8333, 0.0, 0.4241], ["Si", 0.6667, 0.1667, 0.4241], ["Si", 0.8333, 0.5, 0.4241], ["Si", 0.0, 0.8333, 0.4241], ["Si", 0.0, 0.3333, 0.4241], ["C", 1.0, 0.5, 0.4107], ["C", 0.1667, 0.8333, 0.4107], ["C", 0.0, 0.0, 0.4107], ["C", 0.1667, 0.3333, 0.4107], ["C", 0.3333, 0.6667, 0.4107], ["C", 0.3333, 0.1667, 0.4107], ["C", 0.5, 0.5, 0.4107], ["C", 0.6667, 0.8333, 0.4107], ["C", 0.5, 1.0, 0.4107], ["C", 0.6667, 0.3333, 0.4107], ["C", 0.8333, 0.6667, 0.4107], ["C", 0.8333, 0.1667, 0.4107], ["Si", 1.0, 0.5, 0.3703], ["Si", 0.1667, 0.8333, 0.3703], ["Si", 0.0, 0.0, 0.3703], ["Si", 0.1667, 0.3333, 0.3703], ["Si", 0.3333, 0.6667, 0.3703], ["Si", 0.3333, 0.1667, 0.3703], ["Si", 0.5, 0.5, 0.3703], ["Si", 0.6667, 0.8333, 0.3703], ["Si", 0.5, 1.0, 0.3703], ["Si", 0.6667, 0.3333, 0.3703], ["Si", 0.8333, 0.6667, 0.3703], ["Si", 0.8333, 0.1667, 0.3703], ["C", 0.1667, 0.6667, 0.3568], ["C", 0.3333, 0.0, 0.3568], ["C", 0.1667, 0.1667, 0.3568], ["C", 0.3333, 0.5, 0.3568], ["C", 0.5, 0.8333, 0.3568], ["C", 0.5, 0.3333, 0.3568], ["C", 0.6667, 0.6667, 0.3568], ["C", 0.8333, 0.0, 0.3568], ["C", 0.6667, 0.1667, 0.3568], ["C", 0.8333, 0.5, 0.3568], ["C", 0.0, 0.8333, 0.3568], ["C", 0.0, 0.3333, 0.3568], ["H", 0.1667, 0.6667, 0.3339], ["H", 0.3333, 0.0, 0.3339], ["H", 0.1667, 0.1667, 0.3339], ["H", 0.3333, 0.5, 0.3339], ["H", 0.5, 0.8333, 0.3339], ["H", 0.5, 0.3333, 0.3339], ["H", 0.6667, 0.6667, 0.3339], ["H", 0.8333, 0.0, 0.3339], ["H", 0.6667, 0.1667, 0.3339], ["H", 0.8333, 0.5, 0.3339], ["H", 0.0, 0.8333, 0.3339], ["H", 0.0, 0.3333, 0.3339], ["Si", 0.0009, 0.4992, 0.0003], ["Si", 0.1651, 0.8348, 0.0001], ["Si", 0.9971, 0.9992, 0.9985], ["Si", 0.1655, 0.3322, 0.0011], ["Si", 0.3306, 0.6638, 0.0007], ["Si", 0.3353, 0.1723, 0.0011], ["Si", 0.4994, 0.5021, 0.9993], ["Si", 0.6623, 0.8335, 0.9983], ["Si", 0.4961, 0.0003, 0.0005], ["Si", 0.6677, 0.3342, 0.0009], ["Si", 0.836, 0.6642, 0.9981], ["Si", 0.8287, 0.1648, 0.9998], ["C", 0.1661, 0.6675, 0.0132], ["C", 0.3322, 0.002, 0.0136], ["C", 0.1649, 0.1652, 0.0133], ["C", 0.3324, 0.4996, 0.014], ["C", 0.4973, 0.8334, 0.0129], ["C", 0.5025, 0.337, 0.0137], ["C", 0.6689, 0.669, 0.0116], ["C", 0.83, 0.9989, 0.0126], ["C", 0.6636, 0.1659, 0.0134], ["C", 0.8341, 0.4996, 0.0133], ["C", 0.9978, 0.8326, 0.0127], ["C", 0.9975, 0.3312, 0.0133], ["Si", 0.1665, 0.6667, 0.0537], ["Si", 0.3331, 0.0002, 0.0539], ["Si", 0.166, 0.1658, 0.0537], ["Si", 0.3333, 0.4998, 0.054], ["Si", 0.4997, 0.8333, 0.0536], ["Si", 0.5006, 0.3343, 0.0539], ["Si", 0.6676, 0.6674, 0.0529], ["Si", 0.8326, 0.9993, 0.0532], ["Si", 0.6659, 0.1663, 0.0539], ["Si", 0.8334, 0.5002, 0.0537], ["Si", 0.999, 0.833, 0.0532], ["Si", 0.9993, 0.3326, 0.0537], ["C", 0.1667, 0.5, 0.0671], ["C", 0.3333, 0.8333, 0.0671], ["C", 0.1667, 1.0, 0.0671], ["C", 0.3333, 0.3333, 0.0671], ["C", 0.5, 0.6667, 0.0671], ["C", 0.5, 0.1667, 0.0671], ["C", 0.6667, 0.5, 0.0671], ["C", 0.8333, 0.8333, 0.0671], ["C", 0.6667, 1.0, 0.0671], ["C", 0.8333, 0.3333, 0.0671], ["C", 0.0, 0.6667, 0.0671], ["C", 0.0, 0.1667, 0.0671], ["Si", 0.1667, 0.5, 0.1076], ["Si", 0.3333, 0.8333, 0.1076], ["Si", 0.1667, 1.0, 0.1076], ["Si", 0.3333, 0.3333, 0.1076], ["Si", 0.5, 0.6667, 0.1076], ["Si", 0.5, 0.1667, 0.1076], ["Si", 0.6667, 0.5, 0.1076], ["Si", 0.8333, 0.8333, 0.1076], ["Si", 0.6667, 1.0, 0.1076], ["Si", 0.8333, 0.3333, 0.1076], ["Si", 0.0, 0.6667, 0.1076], ["Si", 0.0, 0.1667, 0.1076], ["C", 0.1667, 0.6667, 0.1211], ["C", 0.3333, 0.0, 0.1211], ["C", 0.1667, 0.1667, 0.1211], ["C", 0.3333, 0.5, 0.1211], ["C", 0.5, 0.8333, 0.1211], ["C", 0.5, 0.3333, 0.1211], ["C", 0.6667, 0.6667, 0.1211], ["C", 0.8333, 0.0, 0.1211], ["C", 0.6667, 0.1667, 0.1211], ["C", 0.8333, 0.5, 0.1211], ["C", 0.0, 0.8333, 0.1211], ["C", 0.0, 0.3333, 0.1211], ["Si", 0.1667, 0.6667, 0.1614], ["Si", 0.3333, 0.0, 0.1614], ["Si", 0.1667, 0.1667, 0.1614], ["Si", 0.3333, 0.5, 0.1614], ["Si", 0.5, 0.8333, 0.1614], ["Si", 0.5, 0.3333, 0.1614], ["Si", 0.6667, 0.6667, 0.1614], ["Si", 0.8333, 0.0, 0.1614], ["Si", 0.6667, 0.1667, 0.1614], ["Si", 0.8333, 0.5, 0.1614], ["Si", 0.0, 0.8333, 0.1614], ["Si", 0.0, 0.3333, 0.1614], ["C", 1.0, 0.5, 0.1747], ["C", 0.1667, 0.8333, 0.1747], ["C", 0.0, 0.0, 0.1747], ["C", 0.1667, 0.3333, 0.1747], ["C", 0.3333, 0.6667, 0.1747], ["C", 0.3333, 0.1667, 0.1747], ["C", 0.5, 0.5, 0.1747], ["C", 0.6667, 0.8333, 0.1747], ["C", 0.5, 1.0, 0.1747], ["C", 0.6667, 0.3333, 0.1747], ["C", 0.8333, 0.6667, 0.1747], ["C", 0.8333, 0.1667, 0.1747], ["Si", 1.0, 0.5, 0.2152], ["Si", 0.1667, 0.8333, 0.2152], ["Si", 0.0, 0.0, 0.2152], ["Si", 0.1667, 0.3333, 0.2152], ["Si", 0.3333, 0.6667, 0.2152], ["Si", 0.3333, 0.1667, 0.2152], ["Si", 0.5, 0.5, 0.2152], ["Si", 0.6667, 0.8333, 0.2152], ["Si", 0.5, 1.0, 0.2152], ["Si", 0.6667, 0.3333, 0.2152], ["Si", 0.8333, 0.6667, 0.2152], ["Si", 0.8333, 0.1667, 0.2152], ["C", 0.1667, 0.6667, 0.2286], ["C", 0.3333, 0.0, 0.2286], ["C", 0.1667, 0.1667, 0.2286], ["C", 0.3333, 0.5, 0.2286], ["C", 0.5, 0.8333, 0.2286], ["C", 0.5, 0.3333, 0.2286], ["C", 0.6667, 0.6667, 0.2286], ["C", 0.8333, 0.0, 0.2286], ["C", 0.6667, 0.1667, 0.2286], ["C", 0.8333, 0.5, 0.2286], ["C", 0.0, 0.8333, 0.2286], ["C", 0.0, 0.3333, 0.2286], ["H", 0.1667, 0.6667, 0.2515], ["H", 0.3333, 0.0, 0.2515], ["H", 0.1667, 0.1667, 0.2515], ["H", 0.3333, 0.5, 0.2515], ["H", 0.5, 0.8333, 0.2515], ["H", 0.5, 0.3333, 0.2515], ["H", 0.6667, 0.6667, 0.2515], ["H", 0.8333, 0.0, 0.2515], ["H", 0.6667, 0.1667, 0.2515], ["H", 0.8333, 0.5, 0.2515], ["H", 0.0, 0.8333, 0.2515], ["H", 0.0, 0.3333, 0.2515], ["Hf", 0.3185, 0.477, 0.9386], ["Hf", 0.3313, 0.1377, 0.76], ["O", 0.6678, 0.3495, 0.6218], ["O", 0.6793, 0.8236, 0.6206], ["Hf", 0.4703, 0.8176, 0.9361], ["O", 0.5104, 0.4911, 0.6187], ["O", 0.8157, 0.5555, 0.8323], ["O", 0.004, 0.5011, 0.9654], ["Hf", 0.666, 0.1629, 0.9348], ["Hf", 0.3318, 0.9992, 0.6474], ["Hf", 0.0146, 0.0184, 0.8704], ["O", 0.6344, 0.6385, 0.7344], ["Hf", 0.1318, 0.7873, 0.7654], ["Ca", 0.2016, 0.5136, 0.7578], ["Ca", 0.4521, 0.3614, 0.707], ["O", 0.9887, 0.999, 0.9639], ["N", 0.0055, 0.8608, 0.7865], ["O", 0.2672, 0.7443, 0.86], ["Hf", 0.6797, 0.5205, 0.6454], ["O", 0.7124, 0.7082, 0.8579], ["O", 0.3096, 0.9669, 0.7838], ["O", 0.6441, 0.8326, 0.9629], ["O", 0.6226, 0.9868, 0.9125], ["O", 0.3581, 0.0249, 0.8612], ["Ca", 0.703, 0.4574, 0.7847], ["O", 0.7257, 0.5295, 0.911], ["O", 0.057, 0.6332, 0.9017], ["O", 0.249, 0.1965, 0.7923], ["O", 0.9156, 0.9847, 0.8314], ["O", 0.4902, 0.0018, 0.9642], ["O", 0.6731, 0.3343, 0.9648], ["O", 0.3868, 0.3651, 0.9117], ["Hf", 0.697, 0.5284, 0.8664], ["O", 0.1653, 0.6783, 0.7314], ["O", 0.5075, 0.3647, 0.8549], ["O", 0.0265, 0.2748, 0.7447], ["O", 0.4857, 0.0098, 0.6197], ["N", 0.4929, 0.4986, 0.9629], ["O", 0.3273, 0.8691, 0.9161], ["Ca", 0.9372, 0.5633, 0.7113], ["O", 0.4653, 0.9949, 0.6777], ["Hf", 0.5136, 0.6762, 0.7069], ["Ca", 0.1432, 0.6468, 0.65], ["Ca", 0.3337, 0.3789, 0.8256], ["N", 0.0153, 0.0897, 0.6793], ["O", 0.5576, 0.5603, 0.6748], ["O", 0.1593, 0.6596, 0.7922], ["Hf", 0.8417, 0.9792, 0.6475], ["O", 0.1745, 0.8462, 0.6773], ["O", 0.9908, 0.4891, 0.6208], ["Hf", 0.2963, 0.0153, 0.9399], ["Hf", 0.5494, 0.385, 0.9372], ["O", 0.2314, 0.4912, 0.8483], ["N", 0.8224, 0.1294, 0.6262], ["Ca", 0.992, 0.1825, 0.9356], ["O", 0.9659, 0.8163, 0.7199], ["O", 0.8028, 0.9353, 0.7579], ["O", 0.2658, 0.3483, 0.674], ["Ca", 0.0009, 0.0988, 0.7811], ["Hf", 0.1172, 0.3098, 0.7055], ["Ca", 0.3679, 0.5301, 0.6459], ["Hf", 0.1848, 0.8467, 0.8837], ["O", 0.8291, 0.3339, 0.9167], ["O", 0.7061, 0.6727, 0.7922], ["O", 0.0339, 0.8439, 0.8556], ["O", 0.8967, 0.0046, 0.9021], ["O", 0.3253, 0.486, 0.721], ["O", 0.8328, 0.6694, 0.6213], ["Hf", 0.2057, 0.5576, 0.8865], ["O", 0.2658, 0.9606, 0.731], ["N", 0.4948, 0.1837, 0.9169], ["O", 0.1723, 0.8479, 0.9654], ["O", 0.7676, 0.4656, 0.6765], ["O", 0.2973, 0.1292, 0.6733], ["O", 0.181, 0.3375, 0.6198], ["Hf", 0.8614, 0.773, 0.8221], ["O", 0.8114, 0.1613, 0.9649], ["N", 0.395, 0.6507, 0.9082], ["O", 0.0118, 0.0084, 0.621], ["Ca", 0.5664, 0.7772, 0.7787], ["O", 0.8894, 0.5968, 0.7572], ["Hf", 0.1775, 0.1878, 0.6465], ["O", 0.691, 0.8795, 0.6802], ["Ca", 0.2155, 0.0093, 0.8214], ["O", 0.494, 0.8328, 0.8214], ["N", 0.5031, 0.8336, 0.7311], ["O", 0.1371, 0.3895, 0.9113], ["Ca", 0.5127, 0.9221, 0.8662], ["O", 0.3334, 0.6812, 0.6201], ["Ca", 0.8374, 0.3234, 0.6515], ["Hf", 0.3447, 0.8393, 0.7084], ["O", 0.3194, 0.153, 0.6197], ["O", 0.3516, 0.1861, 0.966], ["Ca", 0.7441, 0.0172, 0.72], ["O", 0.5252, 0.2946, 0.7534], ["O", 0.0181, 0.4066, 0.688], ["O", 0.202, 0.1849, 0.8567], ["O", 0.2172, 0.172, 0.7277], ["Ca", 0.8189, 0.8246, 0.9361], ["Hf", 0.2994, 0.666, 0.821], ["Hf", 0.9082, 0.53, 0.9331], ["O", 0.3341, 0.6565, 0.9652], ["Ca", 0.5249, 0.8637, 0.6471], ["O", 0.358, 0.5585, 0.7942], ["Hf", 0.1283, 0.9889, 0.7015], ["Hf", 0.8295, 0.7598, 0.7536], ["N", 0.1779, 0.0168, 0.9046], ["Hf", 0.3668, 0.1981, 0.8834], ["O", 0.1671, 0.3344, 0.9663], ["O", 0.1823, 0.8402, 0.6207], ["O", 0.3581, 0.6968, 0.6796], ["O", 0.845, 0.6516, 0.9625]]}, "definitions": "The barrier for holes is the channel's valence edge less the insulator's, and that for electrons is the insulator's conduction edge less the channel's. By our own rule, the glass's valence edge passes over one filled level for every 20 anions, which in oxides usually puts it 0.2 to 0.7 eV under the highest, and with nitrogen can put it further. Its conduction edge passes over up to as many empty levels that are spread over fewer than ten atoms.", "run_times": ["r²SCAN and HSE06 on the channel's crystal (8 atoms): 8 s on 16 vCPUs (Intel Xeon).", "melt, quench and vibrations of the glass with PET-MAD, 6 runs (101 atoms): 1,464 to 1,918 s each on 4 vCPUs (AMD EPYC).", "r²SCAN relaxation of the glass in the DFT code, 6 runs (101 atoms): 268 to 666 s each on 16 vCPUs (Intel Xeon).", "levels of the glass in the DFT code, once with HSE06 and twice with dielectric-dependent PBE0, 6 runs (101 atoms): 669 to 1,122 s each on 16 vCPUs (Intel Xeon).", "melt and quench of the insulator on the channel with PET-MAD, 10 runs (280 atoms): 559 to 4,342 s each on 16 vCPUs (AMD EPYC, Intel Xeon).", "r²SCAN relaxation of the stack in the DFT code, 10 runs (376 atoms): 267 to 807 s each on 16 vCPUs (Intel Xeon)."]}